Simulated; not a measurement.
{"formula": "BaTeS3", "space_group": "Pnma", "property": "self-trapping of a carrier as a small polaron", "of": {"carrier": "hole"}, "method": {"name": "r²SCAN+rVV10 supercell at one k-point, searched from several distortions in PBEsol, with the carrier's self-interaction avoided by taking its energy from an orbital of the distorted, neutral cell and its forces from a run with a twentieth of it, and corrected for the cell's size", "program": "VASP 6.6.1, with our DFT code for the permittivities, and pydefect 0.10.1 for the correction", "known_error": "In 34 cases in oxides and halides, of which only three were free holes, it agreed with measurement on whether a carrier traps itself."}, "notes": ["The values leave out spin–orbit coupling.", "The remaining notes are on the crystal's structure and ground state.", "The gap in r²SCAN+rVV10 is typically 20 to 30% too narrow, by our tests."], "caution": "Some of these results are doubtful; see the notes after them.", "values": {"trapping_energy_eV": null}, "structure": {"cell": {"a": 7.435, "b": 6.912, "c": 10.981}, "sites": [["Ba", "4c", 0.245, 0.25, 0.0869], ["Te", "4c", 0.4767, 0.25, 0.7552], ["S", "4c", 0.1309, 0.25, 0.5556], ["S", "8d", 0.1232, 0.514, 0.8416]], "relaxed_in": "r²SCAN+rVV10", "starting_structure": "a calculated one from the Materials Project"}, "ground_state": {"method": "r²SCAN+rVV10", "program": "our DFT code", "energy_above_hull_meV_per_atom": 0, "magnetic_order": "none"}, "notes_on_the_results": {"notes": ["The supercell has 60 atoms, and its images lie 10.2 Å apart. In that cell, at one mean-value k-point, away from Γ, VASP relaxed five starting distortions with PBEsol, and then with r²SCAN+rVV10 the three lowest that stayed localised and the likeliest that didn't. In r²SCAN+rVV10, at that k-point, the undistorted cell's highest filled orbital is 75% on S and 21% on Te, counting only what lies within spheres about the atoms. The hole's level is the energy of the highest filled orbital of the distorted, neutral cell.", "The numbers below aren't settled, and the hole may not be trapped at all, since it is spread over many atoms, and bound only by the correction for the cell's size.", "A localised hole gains only 0.02 eV over a free one at the valence-band top, which is too little to tell whether it traps itself. Its level lies 0.42 eV above that edge, and the distortion costs 0.40 eV of that. In this small cell the hole is on the verge of spreading out, so these numbers are for the lowest-energy structure in which it stayed localised. The true polaron may be a little wider, with a slightly different energy, and its level's depth is less certain than usual.", "17% of its orbital is on one Te, with 48% in all on five S nearby. The Te's 3 bonds to S, of 2.38 Å, shorten by 0.03 Å.", "These energies already include pydefect's correction for the cell's small size, mostly for the ions' polarisation beyond it. It lowers the hole's energy by 0.16 eV and deepens its level by 0.28 eV, but those parts depend on the supercell, and only the totals belong to the crystal. The correction uses a high-frequency permittivity of 5.8 to 6.2 by axis, and a static permittivity of 11.0 to 17.4 by axis.", "Other starting structures left the hole on and around one Te (one with 3 S neighbours) but with another distortion, 0.04 eV higher (too little to tell which is truly lower), or on a pair of S that were 3.27 Å apart, 0.20 eV higher.", "Hopping barrier: 0.00 eV, too small to resolve, since the hole's energy is about as low at a hop's midpoint as at its ends. The hop that was calculated, between equivalent sites, moves the hole 3.72 Å. Tunnelling is left out. In our tests on holes in halides this method's barriers were on average 0.1 eV below measured ones, and at worst 0.3 below, and their order was no guide to the measured order."]}, "run_times": {"this_property": ["Our DFT code, r²SCAN single point, 2 runs (20 atoms): 11 s (24 k-points) and 19 s (72 k-points) on 4 vCPUs (AMD EPYC).", "Our DFT code, r²SCAN single point with band energies, 2 runs (20 atoms, 24 k-points): 7 s (bands at 16 k-points) and 10 s (bands at 44 k-points) on 16 vCPUs (AMD EPYC).", "Our DFT code, r²SCAN single point with band energies (20 atoms, 24 k-points, bands at 14 k-points): 16 s on 4 vCPUs (AMD EPYC).", "Our DFT code, r²SCAN DFPT Γ-point phonons, permittivity and Born charges with their ground state (20 atoms, 36 k-points, 75-point k-mesh for the density and further k-points of its own for the field's response): 2.1 min on 16 vCPUs (AMD EPYC).", "Our DFT code, r²SCAN DFPT Γ-point phonons with their ground state (20 atoms, 96 k-points): 2.2 min on 16 vCPUs (AMD EPYC).", "pydefect, finite-size charge corrections, 11 runs: 2 to 4 s each on 4 vCPUs (Intel Xeon), summing to 28 s."]}}